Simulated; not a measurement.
{"formula": "BiInSe3", "space_group": "Cmc2_1", "property": "electric field gradients and quadrupole couplings", "method": {"name": "r²SCAN+rVV10", "program": "dft", "known_error": "In our tests on 74 crystals, 83 quadrupole couplings of various elements lay typically 10% from the measured ones, and within 25% four times in five, though small ones can be far off."}, "notes": ["The gradients are for atoms at rest. Vzz is the tensor's principal value of largest size. A coupling is the size of eQVzz/h, for the isotope's tabulated quadrupole moment Q (Stone, IAEA, INDC(NDS)-0833, 2021, and for Bi arXiv:2503.19488). A site's number counts its element's sites in the structure's order. The gradients are calculated with harder PAW data than usual, which can change the gradients at elements other than Bi by about a tenth.", "Spin–orbit coupling is left out, which can move the gradients at and beside Bi and In. In our tests it moved some heavy elements' by next to nothing, and Bi's in Bi₂Se₃ by over half.", "The remaining notes are on the crystal's structure and ground state.", "Without spin–orbit coupling, the gap in r²SCAN+rVV10 of a compound of Pb, Bi or Po can be far wider than the real one, as it is in PbTe and Bi₂Te₃.", "With spin–orbit coupling a gap in r²SCAN+rVV10 is usually too narrow, so it needn't be nearer the real one than the gap without."], "caution": "Some of these results are doubtful; see the notes after them.", "structure": {"cell": {"a": 3.973, "b": 20.005, "c": 7.055}, "sites": [["Bi", "4a", 0, 0.1527, 0], ["In", "4a", 0, 0.3497, 0.0138], ["Se", "4a", 0, 0.0824, 0.3436], ["Se", "4a", 0, 0.2397, 0.6437], ["Se", "4a", 0, 0.4256, 0.3335]], "relaxed_in": "r²SCAN+rVV10", "starting_structure": "a calculated one from the Alexandria database"}, "values": {"sites": {"Bi": {"Vzz_1e21_V_per_m2": 2.23, "asymmetry": 0.82, "Vzz_axis": "towards a neighbouring Se", "isotope": "209Bi", "quadrupole_coupling_size_MHz": 22.7, "highest_NQR_line_MHz": 3.57}, "In": {"Vzz_1e21_V_per_m2": 8.21, "asymmetry": 0.3, "isotope": "115In", "quadrupole_coupling_size_MHz": 153, "highest_NQR_line_MHz": 25.4}, "Se1": {"Vzz_1e21_V_per_m2": -7.87, "asymmetry": 0.15}, "Se2": {"Vzz_1e21_V_per_m2": -8.71, "asymmetry": 0.53}, "Se3": {"Vzz_1e21_V_per_m2": -6.95, "asymmetry": 0.14}}}, "ground_state": {"method": "r²SCAN+rVV10", "program": "dft", "energy_above_hull_meV_per_atom": 24, "magnetic_order": "none"}, "notes_on_the_results": {"notes": ["By Löwdin's projections, Bi's p orbital along the axis of Vzz holds 0.77 electrons, and the two across it 0.78 each on average. These counts move charge from anions to cations, so they compare only between sites with like neighbours, and to about 0.03 electron. In our tests an imbalance of under 0.2 electron followed the gradient poorly.", "Where the asymmetry is near 1, Vzz's sign and axis say little.", "The remaining notes are on the crystal's structure and ground state.", "Another structure of this formula, one built by analogy in space group P2_1/m, lies 22 meV per atom below the crystal."]}, "run_times": {"this_property": ["r²SCAN+rVV10 single point with electric field gradients (10 atoms, 144 k-points, 800 eV cutoff): 78 s on 4 vCPUs (AMD EPYC).", "r²SCAN+rVV10 single point (10 atoms, 144 k-points): 47 s on 4 vCPUs (AMD EPYC).", "Together these used 8.3 vCPU-minutes."]}}